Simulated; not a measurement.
{"formula": "MnV(PO4)2F2", "space_group": "P-1", "property": "lattice thermal conductivity", "of": {"temperature_K": 600}, "method": {"name": "the phonons' Boltzmann equation with three-phonon, four-phonon and isotope scattering but none by spins, and wave-like tunnelling between branches, on forces from r²SCAN+U", "program": "The DFT code, phono3py 4.13 and FourPhonon 1.3, with our own scripts for the force constants", "known_error": "In our test of r²SCAN near 300 K on 44 crystals that are bonded in three dimensions, it lay typically 13% above single crystals' measured values and 50% above polycrystals', and one in ten was off by a factor of 2. None of those was a metal or a magnet, or held hydrogen."}, "notes": ["The crystal is taken as perfectly ordered, and any mixing of its elements on one kind of site, as in a solid solution, would usually lower the conductivity, and greatly if their masses differ widely.", "The conductivity is a mean over directions, for the perfect lattice as it is at 0 K, whether or not that survives to this temperature.", "The force constants were fitted to the forces in 70 randomly displaced supercells, with Born charges found by perturbation theory with PBEsol+U, on the crystal as relaxed in that, with a U of 3.9 eV on Mn and 2.4 eV on V.", "The forces are those of the antiferromagnetic state that was calculated, at 0 K. Heat that the spins carry is left out, and so is their scattering of phonons. That scattering would lower the lattice's part, above all where the spins are disordered. In our test at 300 K, MnF₂, MnO and MnTe, and NiO and Fe₂O₃ with a U, came out at 0.7 to 1.4 times their measured conductivities, but Cr₂O₃ at 3.4 times.", "The strongest bonds set the cubic forces' share, which says little of a loosely held atom.", "The carriers' medians are weighted by the heat that each mode carries, and that of the free path needn't be the product of the other two. These medians follow whichever modes still carry the heat, so more scattering can raise them.", "The carriers' speed along a direction is only its part that way, and the figures that name no direction are of the mean.", "Branches are counted from the lowest at each wavevector.", "The phonons' mesh has 567 wavevectors, and a listed mode's share of the heat is that of all its equivalent wavevectors together. The modes nearest Γ also stand for the longer waves that the mesh misses, so their shares, and those of the lowest frequencies, depend on the mesh. The four-phonon rates are sampled at random, so the lifetime and share of a mode that is scattered mostly that way can be far off.", "Tunnelling between branches is in the conductivity, and is left out of the shares of the heat and of the medians.", "An element's sites are numbered in the order in which the structure lists them.", "The heat capacity and the diffusivity too are the vibrations' alone.", "Wavevectors q are in the reciprocal axes of the conventional cell.", "The remaining notes are on the crystal's structure and ground state.", "In our tests on oxides, the gap in r²SCAN with a U missed measured ones by 0.5 eV on average, and was about as often too wide as too narrow.", "r²SCAN+U can choose the wrong magnetic order, or give one to a crystal that really has none."], "values": {"conductivity_W_per_m_K": 3.4, "conductivity_by_axis_W_per_m_K": {"a": 3.9, "b": 3.6, "c": 3.6}, "principal_conductivities_W_per_m_K": [2.3, 3.3, 4.6], "isotopically_pure_conductivity_W_per_m_K": 3.4, "conductivity_in_100_nm_grains_W_per_m_K": 3.0, "conductivity_by_axis_within_one_100_nm_grain_W_per_m_K": {"a": 3.5, "b": 3.1, "c": 3.2}, "frequency_below_which_heat_is_carried_in_100_nm_grains_cm-1": {"50%": 93, "90%": 435}, "percent_of_heat_by_the_lowest_three_branches_in_100_nm_grains": 59, "lattice_thermal_diffusivity_mm2_per_s": 1.1, "isochoric_heat_capacity_MJ_per_m3_K": 3.05, "heat_carriers": {"median_free_path_nm": 6.5, "median_speed_km_per_s": 3.2, "median_lifetime_ps": 2.1, "percent_of_heat_capacity_that_carries_half_the_heat": 1.5}, "heat_carriers_along_the_best_direction": {"median_speed_km_per_s": 2.7, "median_lifetime_ps": 2.1, "percent_of_heat_capacity_that_carries_half_the_heat": 0.89}, "heat_carriers_along_the_worst_direction": {"median_speed_km_per_s": 1.9, "median_lifetime_ps": 2.4, "percent_of_heat_capacity_that_carries_half_the_heat": 0.89}, "frequency_below_which_heat_is_carried_cm-1": {"50%": 80, "90%": 404}, "percent_of_heat_by_frequency_cm-1": {"0 to 100": 60, "100 to 200": 17, "200 to 300": 7, "300 to 400": 6, "400 to 500": 3, "500 to 600": 2, "600 to 700": 1, "over 700": 4}, "percent_of_heat_by_branch": {"1": 19, "2": 25, "3": 20, "4": 4, "5": 3, "6": 2, "7 to 42": 27}, "modes_that_carry_the_most_heat": [{"branch": 3, "at": "q = (0, 1/9, 0)", "equivalent_wavevectors": 2, "frequency_cm-1": 47, "speed_km_per_s": 6.5, "lifetime_ps": 14, "percent_of_heat": 3.6}, {"branch": 2, "at": "q = (1/9, 0, −1/7)", "equivalent_wavevectors": 2, "frequency_cm-1": 38, "speed_km_per_s": 4.5, "lifetime_ps": 18, "percent_of_heat": 2.2}, {"branch": 1, "at": "q = (1/9, 0, 0)", "equivalent_wavevectors": 2, "frequency_cm-1": 18, "speed_km_per_s": 4.3, "lifetime_ps": 15, "percent_of_heat": 1.8}, {"branch": 3, "at": "q = (0, 1/9, −1/7)", "equivalent_wavevectors": 2, "frequency_cm-1": 67, "speed_km_per_s": 7.3, "lifetime_ps": 5.5, "percent_of_heat": 1.8}, {"branch": 3, "at": "q = (0, 0, 1/7)", "equivalent_wavevectors": 2, "frequency_cm-1": 41, "speed_km_per_s": 5.8, "lifetime_ps": 9.1, "percent_of_heat": 1.7}, {"branch": 3, "at": "q = (1/9, 0, 0)", "equivalent_wavevectors": 2, "frequency_cm-1": 50, "speed_km_per_s": 6.0, "lifetime_ps": 7.6, "percent_of_heat": 1.7}, {"branch": 2, "at": "q = (1/9, −1/9, 0)", "equivalent_wavevectors": 2, "frequency_cm-1": 40, "speed_km_per_s": 5.9, "lifetime_ps": 8.0, "percent_of_heat": 1.6}, {"branch": 3, "at": "q = (1/9, −1/9, 0)", "equivalent_wavevectors": 2, "frequency_cm-1": 57, "speed_km_per_s": 5.8, "lifetime_ps": 7.8, "percent_of_heat": 1.5}], "heat_capacity_weighted_anharmonic_linewidth_percent_of_frequency": 3.9, "cubic_forces_at_classical_thermal_displacements_percent_of_harmonic": 20, "four_phonon_percent_of_heat_carrying_phonons_scattering": 18, "tunnelling_percent_of_conductivity": 22}, "structure": {"cell": {"a": 5.041, "b": 5.091, "c": 7.235, "alpha": 109.17, "beta": 106.01, "gamma": 93.11}, "sites": [["Mn", "1a", 0, 0, 0], ["V", "1h", 0.5, 0.5, 0.5], ["P", "2i", 0.0772, 0.3747, 0.7471], ["O", "2i", 0.1463, 0.1391, 0.8281], ["O", "2i", 0.156, 0.6645, 0.9146], ["O", "2i", 0.2418, 0.3602, 0.5925], ["O", "2i", 0.2376, 0.6823, 0.3774], ["F", "2i", 0.3843, 0.1936, 0.263]], "relaxed_in": "r²SCAN+U (U = 1.7 eV on Mn and 1 eV on V)", "starting_structure": "a calculated one from the Materials Project"}, "ground_state": {"method": "r²SCAN+U", "program": "dft", "energy_above_hull_meV_per_atom": 18, "magnetic_order": "antiferromagnetic"}, "notes_on_the_results": {"notes": ["The direction of the lowest principal value lies 26° from the normal to a and b.", "The conductivity would be 18% higher without four-phonon scattering, and unchanged in the relaxation-time approximation.", "Our own correction for the longest sound waves, which phono3py's mesh samples poorly, gives 10% of the conductivity.", "The grains' walls are taken to scatter every phonon. The conductivity in grains includes 0.75 W/(m K) of tunnelling, which was calculated again with the walls' scattering added to the modes' widths. The values by axis within one grain include tunnelling.", "Tunnelling isn't calculated again for the mean values without four-phonon scattering and with one isotope of each element, but is held at 0.75 W/(m K).", "By the fitted force constants, the lowest optical mode at Γ is 113 cm⁻¹, with 51% of its kinetic energy on O (16% on O4 and 15% on O3), 29% on F and 20% on P; and the lowest mode of the waves that double the cell, at q = (1/2, 0, 1/2), is 51 cm⁻¹, with 38% of its kinetic energy on O (14% on O2 and 11% on O1), 29% on Mn and 16% on V. A mode can be low because its atoms are heavy, so these shares needn't show which atom is held most loosely.", "A separate calculation of its harmonic spectrum, by frozen waves, found no imaginary mode at its own wavevectors."]}, "run_times": {"this_property": ["Drawing of randomly displaced supercells: 4 s on 4 vCPUs (AMD EPYC).", "r²SCAN+U single point, 74 runs (spin-polarised): from 40 s (84 atoms, 12 k-points) to 3.5 min (140 atoms, 20 k-points) on 16 vCPUs (AMD EPYC), summing to 95 min.", "PBEsol+U single point, 3 runs (28 atoms, spin-polarised): from 12 s (32 k-points) to 24 s (120 k-points) on 16 vCPUs (AMD EPYC), summing to 49 s.", "PBEsol+U search for the lowest filling of the orbitals (28 atoms, 9 k-points, spin-polarised, light settings): 17 s on 4 vCPUs (AMD EPYC).", "PBEsol+U relaxation (28 atoms, 32 k-points, spin-polarised, 7 steps): 25 s on 16 vCPUs (AMD EPYC).", "PBEsol+U single point with band energies, 2 runs (28 atoms, 120 k-points, spin-polarised): 24 s (bands at 103 k-points) and 43 s (bands at 67 k-points) on 16 vCPUs (AMD EPYC).", "PBEsol+U DFPT permittivity and Born charges with their ground state (28 atoms, 72 k-points, further k-points of its own for the field's response, spin-polarised): 2.7 min on 16 vCPUs (AMD EPYC).", "phono3py and FourPhonon, phonon Boltzmann transport with three-phonon scattering and randomly sampled four-phonon processes, after a fit of force constants to given forces (14 atoms, 567 three-phonon q-points): 8.2 min on 16 vCPUs (AMD EPYC).", "Together these used 29 vCPU-hours."]}}